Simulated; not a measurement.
{"formula": "Sc3SnS6", "space_group": "R-3", "property": "electric field gradients and quadrupole couplings", "method": {"name": "r²SCAN", "program": "dft", "known_error": "In our tests on 74 crystals, 83 quadrupole couplings of various elements lay typically 10% from the measured ones, and within 25% four times in five, though small ones can be far off."}, "notes": ["The gradients are for atoms at rest. Vzz is the tensor's principal value of largest size. A coupling is the size of eQVzz/h, for the isotope's tabulated quadrupole moment Q (Stone, IAEA, INDC(NDS)-0833, 2021). A site's number counts its element's sites in the structure's order.", "Spin–orbit coupling is left out, which can move the gradients at and beside Sn. In our tests it moved some heavy elements' by next to nothing, and Bi's in Bi₂Se₃ by over half."], "caution": "The crystal's structure or ground state is in some doubt; see the notes after the results.", "structure": {"cell": {"a": 10.89, "c": 13.072}, "sites": [["Sc", "18f", 0.0519, 0.269, 0.2084], ["Sn", "3a", 0, 0, 0], ["Sn", "3b", 0, 0, 0.5], ["S", "18f", 0.0163, 0.2283, 0.3982], ["S", "18f", 0.0321, 0.1905, 0.8737]], "relaxed_in": "r²SCAN", "starting_structure": "a calculated one from the Alexandria database"}, "values": {"sites": {"Sc": {"Vzz_1e21_V_per_m2": 2.26, "asymmetry": 0.52, "Vzz_axis": "at 89° to its shortest bond (to S)", "isotope": "45Sc", "quadrupole_coupling_size_MHz": 12.0, "highest_NQR_line_MHz": 2.5}, "Sn1": {"Vzz_1e21_V_per_m2": -2.19, "asymmetry": 0.0}, "Sn2": {"Vzz_1e21_V_per_m2": 1.46, "asymmetry": 0.0}, "S1": {"Vzz_1e21_V_per_m2": 2.94, "asymmetry": 0.33, "isotope": "33S", "quadrupole_coupling_size_MHz": 4.93, "highest_NQR_line_MHz": 2.51}, "S2": {"Vzz_1e21_V_per_m2": 6.32, "asymmetry": 0.32, "isotope": "33S", "quadrupole_coupling_size_MHz": 10.6, "highest_NQR_line_MHz": 5.4}}}, "ground_state": {"method": "r²SCAN", "program": "dft", "energy_above_hull_meV_per_atom": 108, "magnetic_order": "none"}, "notes_on_the_results": {"notes": ["The remaining notes are on the crystal's structure and ground state.", "In r²SCAN, a gap as narrow as this crystal's is often half the real one, or less."]}, "run_times": {"this_property": ["r²SCAN single point with electric field gradients (20 atoms, 108 k-points): 12 s on 16 vCPUs (AMD EPYC)."]}}